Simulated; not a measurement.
{"formula": "HfS", "space_group": "P6_3/mmc", "property": "Bader charges", "method": {"name": "r²SCAN, with Bader's analysis of the density", "program": "our DFT code", "known_error": "In our tests on over 100 crystals, our DFT code's and VASP's mean charges of an element differed by 0.01 e in the median, and by about 0.3 e at most, in perchlorates, where our DFT code's match a calculation with all the electrons."}, "notes": ["A Bader charge is not an oxidation state: in a salt it's usually smaller, and in an alloy it also counts how the atoms share the space.", "Our own script averages the atoms' charges, and gives any maximum of the density on a bond between two like atoms of a non-metal or metalloid to those atoms.", "Electrons between the atoms, as in an electride, count as an atom's unless the density has a maximum there.", "The values leave out spin–orbit coupling."], "structure": {"cell": {"a": 3.331, "c": 7.056}, "sites": [["Hf", "2a", 0, 0, 0], ["S", "2c", "1/3", "2/3", 0.25]], "relaxed_in": "r²SCAN", "starting_structure": "a calculated one from the Alexandria database"}, "values": {"mean_charges_e": {"Hf": 1.54, "S": -1.54}, "mean_basin_volumes_Å3": {"Hf": 14.1, "S": 19.8}}, "ground_state": {"method": "r²SCAN", "program": "our DFT code", "energy_above_hull_meV_per_atom": 144, "magnetic_order": "none"}, "notes_on_the_results": {"notes": ["The remaining notes are on the crystal's structure and ground state.", "The crystal lies 144 meV per atom above another structure of this formula, one from the Materials Project in space group P-6m2."]}, "run_times": {"this_property": ["Our DFT code, r²SCAN single point with Bader charges (4 atoms, 4,000 k-points): 26 s on 4 vCPUs (Intel Xeon)."]}}